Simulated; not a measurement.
{"formula": "CaHoCuSe3", "space_group": "Cmcm", "property": "relaxed structure and formation energy", "method": {"name": "r²SCAN", "program": "our DFT code", "known_error": "On compounds of trivalent lanthanides with 4f in the core in our tests, it missed measured volumes by 1.5% and five formation enthalpies by 0.1 eV per atom on average. Its competing phases and elements may have used any of our builds. Put on one zero, their energies agreed within 0.13 meV per atom in nine of ten, but about one magnetic run in fifty ended in another state."}, "notes": ["A learned potential took the relaxation's first steps, and DFT finished it. No distortion of lower symmetry was looked for, except any that an order of spins or orbitals brings, so the crystal may be unstable against one.", "The hull is built from a list of measured and predicted phases of these elements, in the same method. Most of those were relaxed by a learned potential and then loosely by DFT, which in a few left the potential's cell as it was.", "A label such as Se1 counts that element's sites, in the structure's order.", "Ho is calculated as trivalent, with its 4f electrons held in the core, so their moment and levels are left out. Its PAW file is pslibrary's, regenerated with an added f projector that was set by agreement with VASP.", "Holding 4f in the core leaves false steps in formation energy from one lanthanide to the next. The energy above the hull mostly cancels these steps. A frozen 4f shell overstates the lanthanides' contraction. In our r²SCAN tests against measured cells, insulators' volumes were typically 2% too large with Pr or Nd and 1 to 2% too small with Dy to Tm, against 0.5% too large with Y, La or Lu.", "r²SCAN puts Cu's and Ag's filled d levels too high, so such a compound's gap is typically 0.6 to 1.1 eV too narrow, and can close."], "caution": "Some of these results are doubtful; see the notes after them.", "structure": {"cell": {"a": 3.979, "b": 13.167, "c": 10.547}, "sites": [["Ca", "4c", 0, 0.2433, 0.25], ["Ho", "4a", 0, 0, 0], ["Cu", "4c", 0, 0.5245, 0.25], ["Se", "4c", 0, 0.9128, 0.25], ["Se", "8f", 0, 0.3585, 0.5719]], "relaxed_in": "r²SCAN", "before_relaxation": {"source": "a calculated one from the Alexandria database", "space_group": "Cmcm", "cell": {"a": 3.999, "b": 13.247, "c": 10.6}, "sites": [["Ca", "4c", 0, 0.2422, 0.25], ["Ho", "4a", 0, 0, 0], ["Cu", "4c", 0, 0.5245, 0.25], ["Se", "4c", 0, 0.9118, 0.25], ["Se", "8f", 0, 0.3578, 0.5714]]}}, "values": {"formation_energy_eV_per_atom": -1.738, "energy_above_hull_meV_per_atom": 0, "band_gap_eV": 1.31, "gap_is_direct": false, "least_direct_gap_eV": 1.52, "density_g_per_cm3": 6.08, "volume_Å3_per_atom": 23.02, "magnetic_order_without_4f_moments": "none", "dimensions_of_bonding": 3, "is_polar": false, "nearest_neighbours_Å": {"Cu–Se": 2.43, "Ho–Se": 2.83, "Ca–Se": 2.99}, "neighbours": {"Ca": "8 Se (2 at 2.99, 4 at 3.05 and 2 at 3.72 Å) and 3 Cu (2 at 3.50 and 1 at 3.70 Å) [1 more Se at 4.35 Å]", "Ho": "6 Se (4 at 2.83 and 2 at 2.88 Å) and 4 Cu at 3.32 Å [HoSe₆ octahedron]", "Cu": "4 Se (2 at 2.43 and 2 at 2.47 Å) and 4 Ho at 3.32 Å [CuSe₄ tetrahedron, angles 101 to 112°]", "Se1": "2 Cu at 2.47 Å (107° apart), 2 Ho at 2.88 Å and 2 Ca at 2.99 Å", "Se2": "1 Cu at 2.43 Å, 2 Ho at 2.83 Å and 3 Ca (2 at 3.05 and 1 at 3.72 Å)"}, "shortest_distances_of_other_pairs_Å": {"Ca–Ca": 3.98, "Ho–Ho": 3.98, "Cu–Cu": 3.98}, "lowest_mixture_of_other_formulas": [{"formula": "Ho2Se3", "space_group": "Fddd", "share_of_atoms": 0.417, "formation_energy_eV_per_atom": -2.196, "structure_is_from": "the Materials Project"}, {"formula": "CaSe", "space_group": "Fm-3m", "share_of_atoms": 0.333, "formation_energy_eV_per_atom": -2.324, "structure_is_from": "the Materials Project"}, {"formula": "Cu3Se2", "space_group": "P-42_1m", "share_of_atoms": 0.208, "formation_energy_eV_per_atom": -0.191, "structure_is_from": "the Materials Project"}, {"formula": "Cu", "share_of_atoms": 0.042}], "energy_above_that_mixture_meV_per_atom": -8}, "notes_on_the_results": {"notes": ["Through its 8 Se, Ca shares faces with 2 Ca, edges with 4 Ca, 6 Ho and 3 Cu, and corners with 4 Ho and 4 Cu. Through its 6 Se, Ho shares edges with 6 Ca, 2 Ho and 4 Cu, and corners with 4 Ca and 2 Ho (Ho–Se–Ho 133°). Through its 4 Se, Cu shares edges with 3 Ca and 4 Ho, and corners with 4 Ca and 2 Cu (Cu–Se–Cu 107°).", "The formation energy is relative to fcc Ca, hcp Ho (taken without spin, though weak 5d moments would lower that metal by about 20 meV per atom in r²SCAN with 4f frozen), fcc Cu and trigonal Se.", "Another structure of this formula, one from OQMD in space group Pnma, lies 1 meV per atom below the crystal, which counts as a tie, and has nearly the same volume.", "No moments survive from a start with parallel spins.", "The band gap is indirect, from Γ to the zone-boundary point k = (0, 1, 0). The least direct gap lies at the zone-boundary point k = (0, 1, 0). Here k is in the reciprocal axes of the conventional cell."]}, "run_times": {"relaxation_and_ground_state": ["The learned potential PET-OMat, first guess at the structure, which DFT may not use (12 atoms): 12 s on 4 vCPUs (AMD EPYC).", "Our DFT code, r²SCAN single point, 2 runs (12 atoms): 29 s (48 k-points, spin-polarised) and 35 s (180 k-points) on 4 vCPUs (Intel Xeon).", "Our DFT code, r²SCAN relaxation (12 atoms, 48 k-points, 6 steps): 32 s on 4 vCPUs (Intel Xeon).", "Our DFT code, r²SCAN single point with band energies, 2 runs (12 atoms, 48 k-points): 23 s (bands at 8 k-points) and 38 s (bands at 50 k-points) on 4 vCPUs (Intel Xeon).", "Together these used 11 vCPU-minutes."]}}